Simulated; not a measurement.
{"title": "the first reaction of F• near the C–C back bond of (*C)₂(*CF)CF, on diamond(100)-(2×1), with one F on each dimer atom", "sort": "an etchant's first reaction at a bond", "process": "chemical etching, by neutral molecules or atoms in a vacuum, with no ions, light or solvent", "equation": "the surface + F(g) → F (on the site's own C113), with the surface's C113–C116 parted", "notation": "A star marks an atom that is bound to the rest of the solid, a dot a dangling bond, and (g) one molecule or atom in the gas.", "surface": "diamond(100)-(2×1), with one F on each dimer atom. It was made from the H-ended face, with F in place of each H.", "molecules": ["F, fluorine atom"], "method": {"slab": "The slab was cut from the bulk crystal, with 8 atomic layers and a back of H-ended dimers. The lowest 3 layers and their H are held. For this record DFT relaxed all but the 64 held atoms of the slab's 160 (C₁₂₈H₁₆F₁₆), in a periodic cell of 10.06 by 10.06 Å at 90° (1.01 nm²) that is 22.5 Å high.", "dft": "Plane-wave PAW DFT, with a cutoff of 570 eV (around which the plane waves fade out), a 2×2 mesh of k-points shifted from Γ by 0.5 and 0.5 of a step, Gaussian smearing of 0.01 eV and a dipole correction. Each gas is one molecule in a box, at the same cutoff. Structures were converged on r²SCAN+rVV10's own forces, to 0.03 eV/Å unless a doubt says otherwise, by our optimiser, in which a learned potential only chooses the next point. Each energy is then a single point with a search for lower electronic states, magnetic ones included. The values in HSE06-D3(BJ), rev-vdW-DF2 and RPBE are such single points on r²SCAN+rVV10's structures, and not those methods' own minima or saddles. RPBE has no dispersion term, so can put a state that dispersion binds, as it does a large adsorbed molecule, far too high.", "search": "Paths were searched with the potential PET-MAD (PET-MAD-S 1.6, learned from r²SCAN without spin), with D3(BJ) added. From 3 choices of reacting atoms it relaxed 109 poses with the bonds half made, tried to climb from 3 of them to saddles, and drove the bonds from 26 other starts, and found 15 paths, repeats included. The choices were of these sorts: at the reacting atom; at its neighbour. 4 of the lowest paths were then tried in DFT. The record gives one that runs downhill from the gas if there is one, and otherwise the lowest, preferring those without side reactions. Each saddle has a negative curvature in DFT, and was followed down on both sides. A lower path, or another reaction altogether, may exist. Any barrier between the gas and the path's start wasn't searched for in DFT. Beside those counts, a second search from 21 new starts, with another learned potential, offered DFT two further paths. The path that is given came from it. Paths that begin after some other reaction were refused.", "clusters": "A value “on a cluster” is the slab's in HSE06-D3(BJ), plus the named method's less HSE06-D3(BJ)'s on C9H12F3, which is cut from each structure around the reacting atoms, with H on its 12 cut bonds. A gas is its own cluster. Those runs are the DFT code's, all-electron and scalar-relativistic, with the functionals in x2c-TZVPPall with added diffuse functions, and with no counterpoise correction. CCSD(T) is on restricted Hartree–Fock orbitals, with a frozen core and frozen natural orbitals, in x2c-TZVPPall, and MP2 adds the step to x2c-QZVPPall with diffuse functions, without extrapolating. Whatever the cluster leaves out, such as most of a molecule's binding by dispersion, stays the hybrid's. As a test of the cut, the change from r²SCAN+rVV10 to HSE06-D3(BJ) in the barrier differs by 0.25 eV between cluster and slab, or 11% of that value.", "zero_point_terms": "They are harmonic, from the vibrations of 6 atoms at and around the reacting bonds, with all the others held.", "warnings": "The optimiser's points go through the program's interface for dynamics, which can warn of a trajectory's energy whenever the search jumps to an unrelated structure. A real change of electronic state at a given structure shows against its single point, and is then listed as a doubt."}, "known_errors": ["For five abstractions of H from silanes and germane by H or Br atoms in the gas, whose measured activation energies are 0.03 to 0.22 eV, r²SCAN+rVV10 and HSE06-D3(BJ) gave no barrier, and CCSD(T) on r²SCAN+rVV10's paths was 67% too low, so all missed our mark. The highest step of one atom's removal didn't predict the measured activation energies of eight whole etches of Si and SiO₂, and missed our mark. Three of those, all by halogens or their atoms, had a stage for which no path to a stable product was found, and the other five were off by 0.8 eV on average (about 80%).", "In a random 44 steps with a whole barrier, a harder search from another seed moved that by a mean 0.04 eV (3%), and lowered no highest saddle by over 0.05 eV, but in two it found only a barrier 0.3 or 0.5 eV (5 or 48%) higher. Of eight with a partial or stray path, it lowered one by 1.05 eV (75% of those barriers' mean). Of 11 with no barrier, it gave a saddle in one. ", "Energies are electronic ones, extrapolated to no smearing, with no zero-point, thermal or entropy terms and no spin–orbit coupling. They hold for this slab and coverage, and the slab's size wasn't varied for this case.", "Only this bond was searched, so the etchant may react more easily at another. "], "doubts": ["Semilocal DFT spreads an unpaired electron too widely, which usually lowers a radical's barriers, and can remove them.", "Some of these results are doubtful; see the notes after them."], "reacting_bonds": {"mechanism_searched": "A search for the cleavage of just this bond found no path from the whole etchant and surface. So this one asked only for the radical's binding to either of its atoms, and the equation tells what followed. A further try then did find a path for that cleavage, which has a record of its own.", "how_the_search_began": "at the reacting atom", "bonds_to_form": ["C113–F161"]}, "outcome": "One saddle was found on the path.", "values": [{"quantity": "barrier", "definition": "The energy of the saddle less that of the path's start.", "eV": {"r²SCAN+rVV10": 2.26, "CCSD(T) on a cluster": 3.06, "HSE06-D3(BJ)": 2.82, "rev-vdW-DF2": 2.16, "RPBE": 2.93, "ωB97M-V on a cluster": 2.87}, "agreement": "The slab's 3 methods with dispersion span 0.66 eV, or 29% of r²SCAN+rVV10's value.", "zero_point_term_to_add_eV": {"r²SCAN+rVV10": 0.0}}, {"quantity": "saddle's energy from the gas", "definition": "The energy of the saddle less that of the reactants apart. It's negative where the saddle lies below the gas's level.", "eV": {"r²SCAN+rVV10": 2.15, "CCSD(T) on a cluster": 3.08, "HSE06-D3(BJ)": 2.8, "rev-vdW-DF2": 2.0, "RPBE": 2.92, "ωB97M-V on a cluster": 2.86}, "agreement": "The slab's 3 methods with dispersion agree on the sign, and span 0.80 eV, or 37% of r²SCAN+rVV10's value. RPBE, without dispersion, has the same sign as r²SCAN+rVV10.", "zero_point_term_to_add_eV": {"r²SCAN+rVV10": 0.01}}, {"quantity": "reverse barrier", "definition": "The energy of the saddle less that of the path's end.", "eV": {"r²SCAN+rVV10": 1.1, "CCSD(T) on a cluster": 1.45, "HSE06-D3(BJ)": 1.3, "rev-vdW-DF2": 0.83, "RPBE": 0.75, "ωB97M-V on a cluster": 1.31}, "agreement": "The slab's 3 methods with dispersion span 0.47 eV, or 43% of r²SCAN+rVV10's value.", "zero_point_term_to_add_eV": {"r²SCAN+rVV10": -0.08}}, {"quantity": "adsorption energy", "definition": "The energy of the path's start less that of the reactants apart. It's negative where the gas binds, before it reacts. Only places near the reacting sites were searched.", "eV": {"r²SCAN+rVV10": -0.11, "CCSD(T) on a cluster": 0.02, "HSE06-D3(BJ)": -0.02, "rev-vdW-DF2": -0.16, "RPBE": -0.02, "ωB97M-V on a cluster": -0.01}, "agreement": "The slab's 3 methods with dispersion agree on the sign, and span 0.14 eV, or 127% of r²SCAN+rVV10's value.", "zero_point_term_to_add_eV": {"r²SCAN+rVV10": 0.01}}, {"quantity": "reaction energy", "definition": "The energy of the path's end less that of the reactants apart. It's negative where the step releases energy. The product is the minimum in which this path ends, and may not be the lowest.", "eV": {"r²SCAN+rVV10": 1.04, "CCSD(T) on a cluster": 1.63, "HSE06-D3(BJ)": 1.5, "rev-vdW-DF2": 1.17, "RPBE": 2.17, "ωB97M-V on a cluster": 1.55}, "agreement": "The slab's 3 methods with dispersion agree on the sign, and span 0.46 eV, or 44% of r²SCAN+rVV10's value. RPBE, without dispersion, has the same sign as r²SCAN+rVV10.", "zero_point_term_to_add_eV": {"r²SCAN+rVV10": 0.09}}], "rate_constants": {"about": "log₁₀ of rates in s⁻¹ over one saddle at one site, by harmonic transition-state theory. Each takes its method's energies, and r²SCAN+rVV10's quantum vibrations of the atoms that the zero-point terms cover, with those under 50 cm⁻¹ raised to that. The spread is that of the methods with dispersion. It isn't the whole error, since tunnelling, other paths, anharmonic motion and the other atoms' entropy are left out. None is given where a barrier is too low for the theory, or from a molecule that the method binds by under 3kT. They haven't been checked against measurements, and aren't rates of growth or etching.", "tables": [{"of": "From the gas over the saddle. It's for a free site and an ideal gas at 1 Torr, and holds while adsorbed molecules mostly desorb again. None is given where they would mostly fill the site.", "rates": [{"celsius": 25, "log10_per_second": {"r²SCAN+rVV10": -32.8, "CCSD(T) on a cluster": -48.6, "HSE06-D3(BJ)": -43.8, "rev-vdW-DF2": -30.3, "RPBE": -45.8, "ωB97M-V on a cluster": -44.8}, "spread_in_decades": 18.3}, {"celsius": 250, "log10_per_second": {"r²SCAN+rVV10": -17.2, "CCSD(T) on a cluster": -26.1, "HSE06-D3(BJ)": -23.4, "rev-vdW-DF2": -15.7, "RPBE": -24.5, "ωB97M-V on a cluster": -24.0}, "spread_in_decades": 10.4}, {"celsius": 600, "log10_per_second": {"r²SCAN+rVV10": -8.8, "CCSD(T) on a cluster": -14.2, "HSE06-D3(BJ)": -12.5, "rev-vdW-DF2": -7.9, "RPBE": -13.2, "ωB97M-V on a cluster": -12.9}, "spread_in_decades": 6.3}]}, {"of": "From the path's start over the saddle. The molecule can desorb instead, so this doesn't rank gases by how readily they react.", "rates": [{"celsius": 25, "log10_per_second": {"r²SCAN+rVV10": -26.9, "CCSD(T) on a cluster": null, "HSE06-D3(BJ)": null, "rev-vdW-DF2": -25.2, "RPBE": null, "ωB97M-V on a cluster": null}}, {"celsius": 250, "log10_per_second": {"r²SCAN+rVV10": null, "CCSD(T) on a cluster": null, "HSE06-D3(BJ)": null, "rev-vdW-DF2": -9.6, "RPBE": null, "ωB97M-V on a cluster": null}}]}, {"of": "Backwards from the path's end over the saddle.", "rates": [{"celsius": 25, "log10_per_second": {"r²SCAN+rVV10": -4.7, "CCSD(T) on a cluster": -10.5, "HSE06-D3(BJ)": -8.0, "rev-vdW-DF2": 0.0, "RPBE": 1.4, "ωB97M-V on a cluster": -8.2}, "spread_in_decades": 10.5}, {"celsius": 250, "log10_per_second": {"r²SCAN+rVV10": 3.0, "CCSD(T) on a cluster": -0.3, "HSE06-D3(BJ)": 1.1, "rev-vdW-DF2": 5.6, "RPBE": 6.4, "ωB97M-V on a cluster": 1.0}, "spread_in_decades": 5.9}, {"celsius": 600, "log10_per_second": {"r²SCAN+rVV10": 7.1, "CCSD(T) on a cluster": 5.1, "HSE06-D3(BJ)": 6.0, "rev-vdW-DF2": 8.7, "RPBE": 9.1, "ωB97M-V on a cluster": 5.9}, "spread_in_decades": 3.6}]}]}, "states": {"about": "All of these are r²SCAN+rVV10's, unless a key names another method. An atom's number is its place in the cell, and a bonded neighbour is any atom within about 1.3 times the sum of the covalent radii, which at a saddle can be a mere contact. Energies count from the surface before the step, with any arriving gas far away. An imaginary wavenumber is from DFT's curvature along a direction that the optimiser's model gave, so its size is a lower limit. Stiff vibrations are the harmonic ones above 1300 cm⁻¹, of the atoms around the reacting bonds alone. Atoms' moments are Hirshfeld's. A slab's gap and edges are those of the whole thin slab at its k-points, surface states and underside included, so they aren't the material's own. Those points omit Γ, so they can overstate even the slab's gap, and serve only to compare states. The dipole is the whole cell's, and is positive where its positive end is on top.", "in_order": [{"state": "the surface before the step", "is": "a minimum", "bonded_neighbours_Å": {"C113": "F145 1.35, C102 1.54, C98 1.54, C116 1.62"}, "bader_charges_e": {"C113": 0.66}, "gap_eV": {"r²SCAN+rVV10": 4.16, "HSE06-D3(BJ)": 4.56}, "band_edges_from_the_vacuum_eV": {"r²SCAN+rVV10": {"highest_filled": -8.59, "lowest_empty": -4.43}, "HSE06-D3(BJ)": {"highest_filled": -9.35, "lowest_empty": -4.79}}, "dipole_e_Å": -2.33}, {"state": "the arriving gas", "is": "an atom of F", "bonded_neighbours_Å": {"F161": "none"}, "bader_charges_e": {"F161": 0.0}, "moments_muB": {"molecule": 1.0, "F161": 1.0}}, {"state": "the path's start", "is": "a minimum", "energy_eV": -0.11, "lengths_Å": {"C113–F161": 3.48}, "bonded_neighbours_Å": {"C113": "F145 1.35, C98 1.54, C102 1.54, C116 1.62", "F161": "none"}, "bader_charges_e": {"C113": 0.64, "F161": -0.03}, "moments_muB": {"cell": 1.0, "F161": 0.95}, "gap_eV": {"r²SCAN+rVV10": 0.86, "HSE06-D3(BJ)": 2.49}, "dipole_e_Å": -2.39}, {"state": "the saddle", "is": "a saddle", "energy_eV": 2.15, "lengths_Å": {"C113–F161": 1.91}, "imaginary_wavenumber_per_cm": 269, "bonded_neighbours_Å": {"C113": "F145 1.31, C98 1.52, C102 1.53", "F161": "none"}, "bader_charges_e": {"C113": 0.77, "F161": -0.44}, "moments_muB": {"cell": 1.0, "F161": 0.43, "C116": 0.24}, "gap_eV": {"r²SCAN+rVV10": 1.55, "HSE06-D3(BJ)": 2.6}, "dipole_e_Å": -2.47, "other_bonds_since_the_reactants": "C113–C116 parted"}, {"state": "the path's end", "is": "a minimum", "energy_eV": 1.04, "lengths_Å": {"C113–F161": 1.35}, "stiff_vibrations_per_cm": [1302], "bonded_neighbours_Å": {"C113": "F145 1.31, F161 1.35, C102 1.54, C98 1.54", "F161": "C113 1.35"}, "bader_charges_e": {"C113": 1.25, "F161": -0.65}, "moments_muB": {"cell": 1.0, "C116": 0.53, "F148": 0.12}, "gap_eV": {"r²SCAN+rVV10": 2.18, "HSE06-D3(BJ)": 2.51}, "dipole_e_Å": -2.29, "other_bonds_since_the_reactants": "C113–C116 parted"}]}, "structures": {"about": "Positions in Å of the reacting groups and the atoms that hold them, with the vacuum along +z. The minima and saddles are r²SCAN+rVV10's. The slab is periodic in its plane, so two bonded atoms may be printed a cell apart.", "the path's start": "C98 6.29 8.75 12.31; C102 8.80 8.75 12.31; C113 7.55 8.37 13.11; C116 7.55 6.75 13.10; F145 7.55 8.82 14.39; F161 6.85 7.86 16.48", "the saddle": "C98 6.29 8.76 12.34; C102 8.81 8.73 12.29; C113 7.55 8.61 13.16; C116 7.58 6.51 13.08; F145 7.73 9.56 14.06; F161 6.94 7.72 14.74", "the path's end": "C98 6.29 8.76 12.33; C102 8.80 8.76 12.33; C113 7.55 8.78 13.22; C116 7.55 6.24 13.06; F145 7.54 9.92 13.87; F161 7.55 7.99 14.31"}, "notes_on_the_results": {"doubts": ["By the path's end, C113–C116 parted too. The search didn't ask for that, and the energies include it."]}, "run_times": ["r²SCAN+rVV10 relaxation, with the learned potential PET-MAD choosing the steps, 14 runs (160 to 161 atoms): 65 to 1,133 s each on 16 vCPUs (AMD EPYC, AMD EPYC 9755, Intel Xeon).", "r²SCAN+rVV10 single point, with a search for lower electronic states, 25 runs (160 to 161 atoms): 104 to 1,383 s each on 16 vCPUs (AMD EPYC, AMD EPYC 9755, Intel Xeon, Intel Xeon 6975P-C, Intel Xeon Platinum 8259CL).", "search for the step's paths with the learned potential PET-MAD and D3(BJ), 2 runs (161 atoms): 1,976 to 2,124 s each on 16 vCPUs (AMD EPYC, Intel Xeon).", "starts for a second search with the learned potential PET-MAD and D3(BJ), 2 runs (161 atoms): 258 to 302 s each on 8 vCPUs (AMD EPYC, Intel Xeon).", "searches for saddles and their ends with a learned potential, and not DFT, 2 runs (161 atoms): 18 to 161 s each on one shared H100.", "r²SCAN+rVV10 relaxation of a molecule in the DFT code, with the learned potential PET-MAD choosing the steps (1 atoms): 19 s on 8 vCPUs (AMD EPYC).", "r²SCAN+rVV10 single point of a molecule in the DFT code, with a search for lower electronic states (1 atoms): 22 s on 8 vCPUs (AMD EPYC).", "r²SCAN+rVV10 search for saddles and their ends in the DFT code, with the learned potential PET-MAD choosing the steps, 2 runs (161 atoms): 3,673 to 5,698 s each on 16 vCPUs (Intel Xeon).", "search for the lowest product with the learned potential PET-MAD and D3(BJ) (161 atoms): 520 s on 16 vCPUs (AMD EPYC).", "rev-vdW-DF2 single point of a molecule in the DFT code, with a search for lower electronic states (1 atoms): 17 s on 8 vCPUs (AMD EPYC).", "RPBE single point of a molecule in the DFT code, with a search for lower electronic states (1 atoms): 8 s on 8 vCPUs (AMD EPYC).", "HSE06-D3(BJ) single point of a molecule in the DFT code, with a search for lower electronic states (1 atoms): 10 s on 8 vCPUs (AMD EPYC).", "ωB97M-V single point of a molecule in the DFT code, with a search for lower electronic states (1 atoms): 30 s on 8 vCPUs (AMD EPYC).", "rev-vdW-DF2 single point, with a search for lower electronic states, 5 runs (160 to 161 atoms): 96 to 343 s each on 16 vCPUs (AMD EPYC, Intel Xeon).", "RPBE single point, with a search for lower electronic states, 5 runs (160 to 161 atoms): 75 to 280 s each on 16 vCPUs (AMD EPYC, Intel Xeon).", "HSE06-D3(BJ) single point, with a search for lower electronic states, 5 runs (160 to 161 atoms): 20 to 41 s each on one H100.", "ωB97M-V single point, with a search for lower electronic states, 3 runs (160 to 161 atoms): 46 to 63 s each on one H100.", "r²SCAN+rVV10 force constants by finite differences in the DFT code, 16 runs (160 to 161 atoms): 536 to 4,210 s each on 16 vCPUs (AMD EPYC, Intel Xeon).", "r²SCAN+rVV10 force constants by finite differences in the DFT code (1 atoms): 24 s on 8 vCPUs (AMD EPYC).", "single points on a second search's paths with the learned potential PET-MAD and D3(BJ) (161 atoms): 47 s on 4 vCPUs (Intel Xeon).", "rev-vdW-DF2 single points on 3 structures in the DFT code, with a search for lower electronic states, 2 runs (161 atoms): 515 to 941 s each on 16 vCPUs (AMD EPYC 9755, Intel Xeon).", "RPBE single points on 3 structures in the DFT code, with a search for lower electronic states, 2 runs (161 atoms): 825 to 1,727 s each on 16 vCPUs (AMD EPYC, Intel Xeon).", "HSE06-D3(BJ) single points on 3 structures in the DFT code, with a search for lower electronic states, 2 runs (161 atoms): 85 to 102 s each on one H100.", "single points of a molecule or a capped cluster in HSE06-D3(BJ), ωB97M-V, r²SCAN+rVV10, in a triple-zeta basis, in the DFT code, 11 runs (1 to 31 atoms): 3 to 896 s each on 8 vCPUs (AMD EPYC, AMD EPYC 9755, Intel Xeon).", "CCSD(T) of a molecule or a capped cluster in a triple-zeta basis, with MP2 in a quadruple-zeta one, in the DFT code, 4 runs (23 to 24 atoms): 219 to 3,233 s each on 32 vCPUs (AMD EPYC, Intel Xeon).", "CCSD(T) of a molecule or a capped cluster in a triple-zeta basis, with MP2 in a quadruple-zeta one, in the DFT code (1 atoms): 5 s on 8 vCPUs (AMD EPYC).", "search for open lines to the bond with the learned potential PET-MAD and D3(BJ) (161 atoms): 1,472 s on 16 vCPUs (AMD EPYC).", "r²SCAN+rVV10 search for a direct attack in the DFT code, with the learned potential PET-MAD choosing the steps, 5 runs (161 atoms): 3,234 to 5,907 s each on 16 vCPUs (AMD EPYC, Intel Xeon).", "first guesses at the step's saddles with the learned potential PET-MAD and D3(BJ) (161 atoms): 360 s on 16 vCPUs (AMD EPYC).", "relaxations with a learned potential, and not DFT (161 atoms): 34 s on one shared H100.", "checks of the proposed structures with the learned potential PET-MAD and D3(BJ) (161 atoms): 24 s on 8 vCPUs (AMD EPYC).", "search for an intact product with the learned potential PET-MAD and D3(BJ) (161 atoms): 620 s on 16 vCPUs (AMD EPYC).", "r²SCAN+rVV10 search for a saddle and its ends in the DFT code, with the learned potential PET-MAD choosing the steps, 2 runs (161 atoms): 1,981 to 2,801 s each on 16 vCPUs (AMD EPYC 9755).", "rev-vdW-DF2 single points on 4 structures in the DFT code, with a search for lower electronic states (161 atoms): 933 s on 16 vCPUs (AMD EPYC).", "RPBE single points on 4 structures in the DFT code, with a search for lower electronic states (161 atoms): 585 s on 16 vCPUs (AMD EPYC).", "HSE06-D3(BJ) single points on 4 structures in the DFT code, with a search for lower electronic states (161 atoms): 127 s on one H100."]}